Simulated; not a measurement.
{"formula": "Ca2Ni4InAs3", "space_group": "P-4m2", "property": "relaxed structure and formation energy", "method": {"name": "r²SCAN", "program": "dft", "known_error": "On compounds other than oxides and halides in our tests, it missed measured formation enthalpies by 0.06 eV per atom and volumes by 1.6% on average. Its competing phases and elements may have used any of our builds. Put on one zero, their energies agreed within 0.13 meV per atom in nine of ten, but about one magnetic run in fifty ended in another state."}, "notes": ["A learned potential took the relaxation's first steps, and DFT finished it. No distortion of lower symmetry was looked for, except any that an order of spins or orbitals brings, so the crystal may be unstable against one.", "The hull is built from a list of measured and predicted phases of these elements, in the same method. Most of those were relaxed by a learned potential and then loosely by DFT, which in a few left the potential's cell as it was.", "In our tests the cohesive energies of 22 transition metals missed by 0.4 eV per atom on average, and a compound carries its elements' errors in proportion.", "The states at the Fermi level are averaged over about 0.1 eV.", "A label such as Ni1 counts that element's sites, in the structure's order.", "Our list of phases has no other structure of this formula, so none was compared."], "values": {"formation_energy_eV_per_atom": -0.621, "energy_above_hull_meV_per_atom": 71, "cohesive_energy_eV_per_atom": 4.0, "band_gap_eV": 0.0, "states_at_fermi_level_per_eV_per_atom": 0.61, "unenhanced_sommerfeld_coefficient_mJ_per_K2_per_mol_of_atoms": 1.44, "density_g_per_cm3": 6.47, "volume_Å3_per_atom": 16.81, "magnetic_order": "none", "dimensions_of_bonding": 3, "is_polar": false, "nearest_neighbours_Å": {"Ni–As": 2.31, "Ni–In": 2.5, "Ca–As": 3.1}, "neighbours": {"Ca": "6 As (4 at 3.10 and 2 at 3.34 Å), 8 Ni (4 at 3.12 and 4 at 3.14 Å) and 2 In at 3.34 Å [1 more As at 3.61 Å]", "Ni1 and Ni2": "4 As at 2.40 Å and 4 Ni at 2.90 Å [NiAs₄ tetrahedron, angles 106 to 117°]", "Ni3": "3 As (1 at 2.31 and 2 at 2.50 Å) and 2 In at 2.50 Å [NiAs₃, flat, with angles of 110 and 125°]", "In": "4 Ni at 2.50 Å and 4 As at 2.90 Å", "As1": "4 Ni at 2.50 Å, 4 In at 2.90 Å and 4 Ca at 3.34 Å [distorted AsNi₄In₄Ca₄ cuboctahedron]", "As2": "5 Ni (1 at 2.31 and 4 at 2.40 Å) and 4 Ca at 3.10 Å"}, "lowest_mixture_of_other_formulas": [{"formula": "CaNi3As2", "space_group": "C2/m", "share_of_atoms": 0.643, "formation_energy_eV_per_atom": -0.635, "structure_is_from": "Alexandria"}, {"formula": "NiIn", "space_group": "P6/mmm", "share_of_atoms": 0.157, "formation_energy_eV_per_atom": -0.222, "structure_is_from": "the Materials Project"}, {"formula": "Ca3InAs3", "space_group": "Pnma", "share_of_atoms": 0.125, "formation_energy_eV_per_atom": -1.191, "structure_is_by_analogy": true}, {"formula": "Ca11InAs9", "space_group": "Iba2", "share_of_atoms": 0.075, "formation_energy_eV_per_atom": -1.328, "structure_is_by_analogy": true}], "energy_above_that_mixture_meV_per_atom": 71}, "structure": {"cell": {"a": 4.1, "c": 9.999}, "sites": [["Ca", "2g", 0, 0.5, 0.2359], ["Ni", "1a", 0, 0, 0], ["Ni", "1b", 0.5, 0.5, 0], ["Ni", "2g", 0, 0.5, 0.6439], ["In", "1c", 0.5, 0.5, 0.5], ["As", "1d", 0, 0, 0.5], ["As", "2g", 0, 0.5, 0.8753]], "relaxed_in": "r²SCAN", "before_relaxation": {"source": "a calculated one from the Alexandria database", "space_group": "P-4m2", "cell": {"a": 4.134, "c": 10.135}, "sites": [["Ca", "2g", 0, 0.5, 0.2351], ["Ni", "1a", 0, 0, 0], ["Ni", "1b", 0.5, 0.5, 0], ["Ni", "2g", 0, 0.5, 0.6459], ["In", "1c", 0.5, 0.5, 0.5], ["As", "1d", 0, 0, 0.5], ["As", "2g", 0, 0.5, 0.8753]]}}, "notes_on_the_results": {"notes": ["Through its 6 As, Ca shares faces with 2 Ca, edges with 2 Ca, 9 Ni and 2 In, and corners with 8 Ca (Ca–As–Ca 129 to 138°), 10 Ni and 4 In. Through their 4 As, Ni1 and Ni2 each share edges with 4 Ca and 4 Ni, and corners with 8 Ca and 8 Ni (Ni–As–Ni 117 to 121°). Through its 3 As, Ni3 shares edges with 5 Ca and 2 In, and corners with 2 Ca, 10 Ni (Ni–As–Ni 109 to 121°) and 4 In. Through its 4 As, In shares edges with 4 Ca, 4 Ni and 4 In, and corners with 8 Ca, 8 Ni and 4 In (In–As–In 180°).", "The formation energy is relative to fcc Ca, ferromagnetic fcc Ni, tetragonal In and black As (not its usual form).", "No lower state came from starting with parallel or opposed spins. The first, coarse run had moments, which died in the relaxation."]}, "run_times": {"relaxation_and_ground_state": ["The learned potential PET-OMat, first guess at the structure, which DFT may not use (10 atoms): 9 s on 4 vCPUs (AMD EPYC).", "r²SCAN single point, 10 runs: from 21 s (10 atoms, 196 k-points, light settings) to 1.9 min (20 atoms, 98 k-points, spin-polarised, light settings) on 4 vCPUs (Intel Xeon), summing to 6.7 min.", "r²SCAN single point, 2 runs (20 atoms, spin-polarised, light settings): 32 s (108 k-points) and 81 s (128 k-points) on 16 vCPUs (Intel Xeon).", "r²SCAN relaxation, 2 runs (10 atoms, 256 k-points, spin-polarised, 5 steps): 35 to 42 s each on 16 vCPUs (Intel Xeon).", "r²SCAN single point with band energies (10 atoms, 256 k-points, bands at 148 k-points): 25 s on 16 vCPUs (Intel Xeon).", "Together these used 85 vCPU-minutes."]}}